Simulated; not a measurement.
{"formula": "Sr2(O2)F2", "space_group": "C2/m", "property": "spin–orbit splittings at the band edges", "method": {"name": "r²SCAN with spin–orbit coupling", "program": "dft", "known_error": "In our tests on 11 semiconductors with no atom heavier than tellurium, r²SCAN's split-off energies were typically 5% under the measured ones (in Carrier and Wei, arXiv:cond-mat/0403409), while its gaps are usually too narrow, and its spin splittings have had only one test against measurement (Sakano et al., arXiv:1205.3005)."}, "notes": ["The bands, and so the gap, were made self-consistent with spin–orbit coupling, with no atom moved.", "The crystal has an inversion, which with time reversal keeps every level twofold, so no band's spins are split.", "Coordinates of k are in the reciprocal axes of the conventional cell.", "The remaining notes are on the crystal's structure and ground state.", "The gap in r²SCAN is typically 20 to 30% too narrow, by our tests."], "values": {"r²SCAN_gap_without_the_coupling_eV": 3.5, "r²SCAN_gap_with_the_coupling_eV": 3.5, "valence_top_at": "zone-boundary point k = (1, 0, 0)", "conduction_bottom_at": "near k = (0.01, 0.51, 0)", "valence_spin_splitting_meV": 0, "valence_spin_splitting_coefficient_α_eV_Å": 0, "conduction_spin_splitting_meV": 0, "conduction_spin_splitting_coefficient_α_eV_Å": 0}, "structure": {"cell": {"a": 6.43, "b": 4.43, "c": 6.546, "beta": 93.71}, "sites": [["Sr", "4i", 0.1983, 0, 0.7594], ["O", "4g", 0, 0.3318, 0], ["F", "4i", 0.1845, 0, 0.3753]], "relaxed_in": "r²SCAN", "starting_structure": "a calculated one from the Open Quantum Materials Database"}, "ground_state": {"method": "r²SCAN", "program": "dft", "energy_above_hull_meV_per_atom": 22, "magnetic_order": "none"}, "notes_on_the_results": {"notes": ["Without the coupling, neither edge is a threefold level that lies clear of the other bands, so no split-off energy is given."]}, "run_times": {"this_property": ["r²SCAN+SOC single point with band energies (6 atoms, 100 k-points, with a search for the band edges over many further k-points): 6 s on 16 vCPUs (AMD EPYC)."]}}